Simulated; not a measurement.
{"formula": "VRh5Al4", "space_group": "P4/mmm", "property": "relaxed structure and formation energy", "method": {"name": "r²SCAN", "program": "dft", "known_error": "On magnetic metals in our tests, it missed measured formation enthalpies by 0.08 eV per atom and volumes by 2% on average. Its competing phases and elements may have used any of our builds. Put on one zero, their energies agreed within 0.13 meV per atom in nine of ten, but about one magnetic run in fifty ended in another state."}, "notes": ["A learned potential took the relaxation's first steps, and DFT finished it. No distortion of lower symmetry was looked for, except any that an order of spins or orbitals brings, so the crystal may be unstable against one.", "The hull is built from a list of measured and predicted phases of these elements, in the same method. Most of those were relaxed by a learned potential and then loosely by DFT, which in a few left the potential's cell as it was.", "In our tests the cohesive energies of 22 transition metals missed by 0.4 eV per atom on average, and a compound carries its elements' errors in proportion.", "The states at the Fermi level are averaged over about 0.1 eV.", "A label such as Rh1 counts that element's sites, in the structure's order.", "The formation energy is relative to bcc V, fcc Rh and fcc Al.", "Our list of phases has no other structure of this formula, so none was compared.", "r²SCAN can give a metal moments that are too large, or that the real one lacks, and can choose the wrong order."], "caution": "Some of these results are doubtful; see the notes after them.", "structure": {"cell": {"a": 2.924, "c": 15.594}, "sites": [["V", "1a", 0, 0, 0], ["Rh", "1d", 0.5, 0.5, 0.5], ["Rh", "2h", 0.5, 0.5, 0.1104], ["Rh", "2h", 0.5, 0.5, 0.3065], ["Al", "2g", 0, 0, 0.2063], ["Al", "2g", 0, 0, 0.4024]], "relaxed_in": "r²SCAN", "before_relaxation": {"source": "a calculated one from the Alexandria database", "space_group": "P4/mmm", "cell": {"a": 2.926, "c": 15.889}, "sites": [["V", "1a", 0, 0, 0], ["Rh", "1d", 0.5, 0.5, 0.5], ["Rh", "2h", 0.5, 0.5, 0.1097], ["Rh", "2h", 0.5, 0.5, 0.3066], ["Al", "2g", 0, 0, 0.2064], ["Al", "2g", 0, 0, 0.4025]]}}, "values": {"formation_energy_eV_per_atom": -1.003, "energy_above_hull_meV_per_atom": 19, "cohesive_energy_eV_per_atom": 5.63, "band_gap_eV": 0.0, "states_at_fermi_level_per_eV_per_atom": 0.36, "unenhanced_sommerfeld_coefficient_mJ_per_K2_per_mol_of_atoms": 0.84, "density_g_per_cm3": 8.39, "volume_Å3_per_atom": 13.33, "magnetic_order": "antiferromagnetic", "kind_of_order_is_decided_in_this_method": true, "net_moment_μB_per_formula_unit": 0.0, "dimensions_of_bonding": 3, "is_polar": false, "nearest_neighbours_Å": {"Rh–Al": 2.55, "V–Rh": 2.69}, "neighbours": {"V": "8 Rh at 2.69 Å and 4 V at 2.92 Å", "Rh1": "8 Al at 2.57 Å and 6 Rh (4 at 2.92 and 2 at 3.02 Å)", "Rh2": "4 Al at 2.55 Å, 4 V at 2.69 Å and 5 Rh (4 at 2.92 and 1 at 3.06 Å)", "Rh3": "8 Al (4 at 2.55 and 4 at 2.59 Å) and 6 Rh (4 at 2.92, 1 at 3.02 and 1 at 3.06 Å)", "Al1": "8 Rh (4 at 2.55 and 4 at 2.59 Å) and 4 Al at 2.92 Å", "Al2": "8 Rh (4 at 2.55 and 4 at 2.57 Å) and 4 Al at 2.92 Å"}, "shortest_distances_of_other_pairs_Å": {"V–Al": 3.22}, "lowest_mixture_of_other_formulas": [{"formula": "RhAl", "space_group": "Pm-3m", "share_of_atoms": 0.8, "formation_energy_eV_per_atom": -1.167, "structure_is_from": "the Materials Project"}, {"formula": "VRh", "space_group": "Cmmm", "share_of_atoms": 0.2, "formation_energy_eV_per_atom": -0.442, "structure_is_from": "the Materials Project"}], "energy_above_that_mixture_meV_per_atom": 19}, "notes_on_the_results": {"notes": ["In its magnetic order, a distortion shifts atoms by up to 0.04 Å, which is averaged out in the structure that is given."]}, "run_times": {"relaxation_and_ground_state": ["The learned potential PET-OMat, first guess at the structure, which DFT may not use (10 atoms): 9 s on 4 vCPUs (AMD EPYC).", "r²SCAN single point, 6 runs (10 atoms): from 9 s (392 k-points, light settings) to 29 s (676 k-points, spin-polarised) on 4 vCPUs (AMD EPYC), summing to 1.7 min.", "r²SCAN single point, 14 runs (spin-polarised): from 9 s (20 atoms, 196 k-points, light settings) to 80 s (40 atoms, 192 k-points) on 16 vCPUs, summing to 7.9 min.", "r²SCAN relaxation, 6 runs (spin-polarised): from 11 s (10 atoms, 324 k-points, 5 steps) to 2.9 min (40 atoms, 192 k-points, 5 steps) on 16 vCPUs (AMD EPYC), summing to 5.8 min.", "r²SCAN single point with band energies (40 atoms, 192 k-points, bands at 138 k-points, spin-polarised): 3.6 min on 16 vCPUs (AMD EPYC).", "Together these used 4.7 vCPU-hours."]}}